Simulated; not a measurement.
{"material": "amorphous Si₆₀B₄₀ at 2.215 g/cm³", "nominal_atomic_percent": {"B": 40.0, "Si": 60.0}, "how_its_cells_were_made": "Learned potentials (NEPs) cooled 6 melts of about 100 atoms (starting temperature 2300 to 2600 K) at 4.9 to 5.7 K/ps, at the stated density. Of several coolings of each, the amorphous one of lowest energy was annealed by the learned potential PET-MAD. The amorphous ones were 6 from NEP89. VASP, in r²SCAN+rVV10 without spin, then relaxed each glass's atoms at 0 K. Springs hindered gas molecules from forming while it was hot. The density is an input. So fast a quench leaves far more dangling bonds than a real film has, and the composition may really crystallise or unmix.", "cell": "Number 3 of 6. One cell's values scatter about the glass's.", "atoms_in_the_cell": {"B": 40, "Si": 60}, "structure": {"method": "A learned potential's quench, last relaxed in r²SCAN+rVV10 by our DFT code.", "cubic_cell_side_angstrom": 11.665, "positions_angstrom": {"B": [[7.84, 9.28, 3.59], [10.08, 6.76, 11.62], [0.03, 7.2, 10.87], [7.93, 8.73, 1.93], [6.32, 8.59, 2.71], [3.58, 10.41, 4.63], [2.57, 9.82, 9.14], [8.1, 5.36, 2.68], [6.92, 5.56, 4.33], [6.36, 8.71, 4.47], [8.02, 6.19, 5.57], [3.94, 10.92, 8.43], [8.87, 7.09, 10.39], [10.19, 8.24, 10.68], [4.92, 8.16, 8.46], [0.34, 6.48, 9.17], [4.2, 7.62, 10.27], [4.65, 8.98, 11.34], [6.43, 7.06, 5.27], [9.81, 5.79, 3.12], [11.34, 8.12, 9.33], [5.75, 1.76, 0.27], [5.75, 7.1, 3.62], [6.35, 9.25, 8.86], [2.98, 8.86, 10.58], [3.56, 9.31, 7.78], [5.66, 10.85, 9.16], [5.79, 3.29, 1.11], [7.1, 0.47, 0.86], [7.22, 1.41, 11.08], [6.13, 9.8, 10.59], [10.63, 7.04, 8.13], [3.22, 9.95, 2.97], [9.13, 6.37, 8.75], [5.2, 9.9, 7.69], [5.79, 8.17, 10.17], [6.82, 3.05, 11.46], [8.69, 5.07, 4.36], [9.53, 8.05, 9.03], [3.15, 8.11, 8.96]], "Si": [[11.34, 10.46, 4.31], [9.84, 10.13, 11.27], [1.67, 1.52, 3.32], [7.67, 3.6, 1.78], [6.87, 6.85, 1.71], [11.56, 4.93, 2.53], [9.57, 3.19, 5.16], [1.33, 10.88, 2.62], [9.75, 6.91, 4.73], [5.8, 1.96, 7.64], [8.73, 0.89, 5.65], [2.53, 2.62, 1.29], [4.11, 5.77, 3.33], [6.28, 1.67, 2.32], [6.44, 0.73, 5.72], [0.56, 9.91, 8.77], [4.18, 4.48, 1.31], [8.07, 8.36, 5.56], [7.68, 5.88, 7.48], [11.21, 2.65, 3.45], [2.73, 2.44, 9.47], [7.14, 4.48, 10.2], [5.43, 10.2, 5.6], [7.6, 10.21, 0.4], [3.57, 5.87, 11.11], [5.57, 6.79, 7.12], [4.64, 9.25, 1.73], [5.11, 1.95, 4.29], [9.28, 7.17, 1.78], [8.85, 1.9, 0.59], [8.82, 11.59, 7.88], [3.49, 1.1, 7.59], [9.92, 3.0, 7.51], [3.97, 10.8, 10.53], [9.07, 10.96, 3.94], [10.57, 11.49, 9.43], [9.99, 0.82, 2.35], [11.41, 11.32, 0.92], [6.96, 6.76, 10.91], [9.4, 5.06, 10.48], [3.44, 4.62, 9.01], [1.83, 7.67, 0.09], [6.99, 0.7, 9.2], [7.53, 3.64, 8.02], [2.68, 9.24, 5.98], [11.62, 5.23, 0.0], [1.85, 6.99, 5.92], [11.26, 7.5, 6.3], [3.2, 0.73, 5.04], [1.77, 6.23, 3.66], [5.05, 4.54, 7.17], [2.21, 8.2, 2.38], [3.84, 1.38, 11.36], [0.41, 9.73, 6.36], [2.14, 6.46, 8.28], [10.98, 1.47, 11.07], [10.72, 5.02, 8.53], [5.28, 4.26, 4.78], [1.02, 3.1, 11.12], [8.22, 9.24, 7.96]]}}, "density": {"method": "It's an input.", "g_per_cm3": 2.21}, "pressure": {"method": "The static pressure at that density, in r²SCAN+rVV10 by our DFT code.", "known_error": "It was within 1.5 GPa of VASP's in 19 films. It depends on the quench, and isn't a prediction of a deposited film's stress.", "gpa": -3.5}, "thermal_conductivity": {"method": "Calculated by the harmonic theory of Allen and Feldman, in r²SCAN+rVV10 without spin, by our plane-wave PAW DFT code. That relaxed the cell's atoms again at its volume, to 0.003 eV/Å, and found its force constants by perturbation theory, at 500 eV and the k-point (¼, ¼, ¼). They were interpolated to 4×4×4 wavevectors. The long-ranged forces of the Born charges are left out in this cell, where the filled and empty levels at that k-point, which may be a defect's, lie within 0.5 eV, and the levels there are smeared by 0.05 eV. A mode's diffusivity sums its couplings to the others by the heat flux, and we gave that sum's delta function a Gaussian's standard deviation of 1.3 meV, which is four spacings of the lower half of the modes. The modes have Bose–Einstein statistics, and the structure is frozen at every temperature. Anharmonicity, the long free paths of sound waves, any electrons' heat and a film's interfaces are left out.", "known_error": "It failed its check, and can read far too low. For 17 films of silicon nitride, silicon and carbon at room temperature, it gave a median 0.7 of the measured value, and 0.4 to 1.0 for eight in ten. It told them apart no better than one constant does. Hydrogenated silicon came out at a third of the measured value, and a bulk diamond-like carbon at under a tenth. Three carbon films read 0.8 to 1.5 at room temperature, and 0.4 to 0.9 at 100 K.", "cautions": ["Some of these results are doubtful; see the notes after them."], "at_300_k_w_per_m_k": 0.664, "along_x_y_and_z_at_300_k_w_per_m_k": [0.594, 0.622, 0.775], "by_temperature_w_per_m_k": {"100 K": 0.367, "150 K": 0.503, "200 K": 0.584, "250 K": 0.633, "300 K": 0.664, "400 K": 0.699, "500 K": 0.717, "600 K": 0.727}, "notes_on_the_results": {"cautions": ["In this cell, halving or doubling the Gaussian changes the value at 100 K by 18%."]}}, "run_times": ["r²SCAN+rVV10 relaxation, perturbation theory and Allen–Feldman sums in our DFT code (100 atoms): 536 s on 16 vCPUs (AMD EPYC)."]}